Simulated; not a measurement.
{"film": "amorphous Ga–Zn oxide (Ga:Zn = 1:1)", "defect": "one H in an oxygen vacancy", "method": "Plane-wave PAW DFT in VASP 6.6.1, with the potentials In_d, Ga_d_GW, Zn, O and H, at 450 eV, in a periodic amorphous cell of about 72 metal atoms, made self-consistent at the one k-point (¼, ¼, ¼). Each run begins with a rough one in PBEsol, which in a charged cell gives a BRMIX warning, as it starts from neutral atoms. Every run is a single point at a structure that r²SCAN relaxed in our DFT code, in a cell that a learned potential had quenched. A defect's structure is a minimum from a search about one site. It needn't be the lowest there, nor its charge the stable one. The cell has one defect for about 100 O, and a uniform background cancels any charge. Its O are matched to the perfect film's by the least movement, which also names any vacant site, and a distance from the defect is from the nearest of that site and its H. r²SCAN and LAK are meta-GGAs, and HSE06 is a screened hybrid. A hyperfine coupling, as ESR or ENDOR sees it, is between the cell's one unpaired electron and a nucleus, with the atoms at rest, scalar relativity and no spin–orbit coupling. It has an isotropic (Fermi contact) part and a dipolar one, and its principal values include both. The core's polarisation is included for O, and left out for the metals. The nuclear g-factors are 5.586 for ¹H, −0.758 for ¹⁷O, 1.231 for ¹¹⁵In, 1.344 for ⁶⁹Ga and 0.350 for ⁶⁷Zn, from PySCF's table. An atom's spin is that within its own sphere, so the atoms' spins add up to less than one, and H's small sphere holds only about 37% of a neutral H atom's. The spread is the share of the atoms over which the spin lies, by the participation ratio of their spins' sizes. The pattern's standard deviation is that in field of all the ESR lines together, resolved splittings included, from the couplings of all the cell's In, Ga and H, taken as those isotopes, over all directions, at a g of 2 and in a much greater field. It isn't one line's width, and where one nucleus gives most of it, ESR may see separate lines. In, Ga and Zn count as bonded to O within 2.65, 2.35 and 2.5 Å, and to H within 2.45, 2.2 and 2.25, and H to O within 1.3.", "film's_making": "The film is modelled by 8 cubic, periodic and stoichiometric cells of 162 atoms, with no surface and no hydrogen of their own. A learned potential cooled each from a melt, at 10 K/ps from 1,900 to 700 K, at no pressure. r²SCAN relaxed the cells to zero pressure, though a cube keeps a shear stress of about 1 GPa, and aged them: it put a vacancy (neutral, and +2) or a proton at each O, or a hydride beside each metal atom, relaxed, undid that and relaxed again, and kept any form that was over 0.04 eV lower with no O–O or metal–metal bond. A wider search can still find lower ones. A sputtered or ALD film isn't made so, and its structure may differ.", "known_errors": "Such a form is almost never the stable one, and many sites have none. Of about 2,100, 99% lay over the mean of the two neighbouring charges in HSE06, and a neutral H atom by 1.7 to 3.2 eV. In eight small radicals in r²SCAN, each element's largest principal values were on average within 3% of those of PySCF with all electrons. In another, whose spin lies in a p orbital of O, r²SCAN's isotropic part there was 50% too large, and HSE06's 4%. At a Zn with spin in its d shell, the core's term that is left out can exceed the isotropic coupling. In six defects' cells in r²SCAN, four k-points moved the largest isotropic coupling by at most 3%, though in three the gap closed, so a larger cell, which wasn't tried, might not hold the electron so. LAK's and HSE06's values are at r²SCAN's structure, and would differ at their own. No second code has repeated a film.", "lab_check": "Against the largest principal values at ten nuclei, of interstitial Zn in ZnSe, H in CaF₂, muonium in MgO and the radicals ZnH, GaO and InO, HSE06's median miss was 5%, with eight within 30%, which passes our bars of 15% and three quarters. r²SCAN's was 5%, and LAK's 6%. But the only Ga and In among them, in GaO and InO, were 46 and 68% too small in HSE06, 30 and 44% in r²SCAN, and 10 and 12% in LAK. We found no measured coupling of a vacancy, or in a film.", "series": "Hyperfine couplings: single H atoms in oxygen vacancies in amorphous Ga–Zn oxide (Ga:Zn = 1:1)", "cell": {"name": "cell 8, site 138", "atoms_with_no_defect": "Ga36 Zn36 O90", "side_Å": 12.65, "film's_density_g/cm³": 5.17}, "charge": "0", "hydrogen_is": "H on metal", "metals_about_the_vacant_site_in_the_perfect_film": "Ga2Zn", "atoms_within_4_Å_of_the_defect_or_described_below,_by_their_numbers_in_this_cell,_xyz_in_Å": "the vacant site: -0.47 -0.39 0.58; H 161: 0.00 0.00 0.00; Ga 24: 1.57 0.00 0.40; Zn 71: -1.64 0.92 0.43; Ga 0: -1.45 -1.87 1.31; O 81: 2.04 1.85 0.34; O 120: -0.08 -2.64 2.24; O 149: 0.23 1.59 2.55; O 157: 2.04 -0.68 2.01; O 114: -1.07 2.71 -0.18; O 130: 2.71 -0.89 -0.75; O 78: -3.20 0.14 -0.55; O 144: 0.72 1.70 -2.52; O 113: -2.61 1.36 2.15; O 86: -2.10 -3.14 0.11; O 73: 0.64 -3.11 -0.78; Zn 44: 0.53 3.02 1.26; Zn 54: 1.18 0.16 3.50; O 87: -2.64 -1.82 2.82; Ga 5: -0.69 2.79 -1.99; Ga 21: -1.30 1.41 3.50; Zn 37: 2.40 2.09 -1.59; Ga 7: 2.09 -2.35 -1.73; Zn 45: 1.22 -3.56 1.12; Ga 30: -1.06 -3.39 -1.45; O 155: -1.82 -2.07 -2.47; Ga 29: -3.29 -1.27 -1.70; O 133: -0.68 -0.19 4.40; Zn 68: -0.72 -2.15 4.04; Zn 39: -3.72 -0.15 2.81; Ga 11: -3.73 -3.30 2.97", "electrons": "one more than O²⁻, OH⁻, H⁻ and H₂ need", "spin's_spread": {"r²SCAN": 0.035, "LAK": 0.034, "HSE06": 0.031}, "atom_with_the_most_spin_in_its_sphere": {"r²SCAN": "Ga 0", "LAK": "Ga 0", "HSE06": "Ga 0"}, "nuclei,_which_are_any_H_and_the_atoms_with_the_most_spin_or_contact_density": [{"nucleus": "¹H of atom 161", "neighbours_(and_how_many_O_each_metal_has)": "Ga at 1.62 Å (3 O), Zn at 1.93 Å (3 O); nearest O at 2.77 and 2.92 Å", "spin_in_s,_p_and_d": {"r²SCAN": "0.017 0.003 0.000", "LAK": "0.016 0.003 0.000", "HSE06": "0.016 0.003 0.000"}, "isotropic_coupling_MHz": {"r²SCAN": 69.4, "LAK": 65.8, "HSE06": 61.8}, "principal_values_MHz": {"r²SCAN": [61.6, 63.7, 82.9], "LAK": [57.8, 60.0, 79.6], "HSE06": [53.5, 55.8, 76.2]}}, {"nucleus": "⁶⁹Ga of atom 0", "neighbours": "O at 1.83, 1.86 and 1.92 Å; nearest metal Zn at 2.84 Å", "from_the_defect_Å": 1.91, "in_the_perfect_film": "O at 1.82, 1.87, 1.87 and 1.87 Å; nearest metal Zn at 3.01 Å", "moved_from_there_Å": 0.29, "spin_in_s,_p_and_d": {"r²SCAN": "0.133 0.125 0.002", "LAK": "0.141 0.127 0.000", "HSE06": "0.138 0.128 0.005"}, "isotropic_coupling_MHz": {"r²SCAN": 2590, "LAK": 2768, "HSE06": 2653}, "principal_values_MHz": {"r²SCAN": [2511, 2512, 2747], "LAK": [2684, 2685, 2937], "HSE06": [2571, 2573, 2817]}}, {"nucleus": "¹⁷O of atom 120", "neighbours_(and_how_many_O_each_metal_has)": "Ga at 1.83 Å (3 O), Zn at 1.94 Å (4 O), Zn at 1.98 Å (4 O)", "from_the_defect_Å": 2.82, "in_the_perfect_film": "Ga at 1.82 Å (4 O), Zn at 1.96 Å (4 O), Zn at 2.00 Å (4 O)", "moved_from_there_Å": 0.27, "spin_in_s,_p_and_d": {"r²SCAN": "0.004 0.053 0.000", "LAK": "0.004 0.056 0.000", "HSE06": "0.004 0.052 0.000"}, "isotropic_coupling_MHz": {"r²SCAN": -31.8, "LAK": -33.9, "HSE06": -30.0}, "principal_values_MHz": {"r²SCAN": [-20.4, -20.9, -54.1], "LAK": [-22.8, -23.5, -55.6], "HSE06": [-19.0, -19.2, -52.0]}}, {"nucleus": "⁶⁹Ga of atom 24", "neighbours": "O at 1.81, 1.85 and 1.90 Å; H at 1.62 Å; nearest metal Zn at 3.00 Å", "from_the_defect_Å": 1.62, "in_the_perfect_film": "O at 1.81, 1.82, 1.88 and 1.93 Å; nearest metal Zn at 3.07 Å", "moved_from_there_Å": 0.27, "spin_in_s,_p_and_d": {"r²SCAN": "0.023 0.028 0.003", "LAK": "0.023 0.029 0.003", "HSE06": "0.022 0.028 0.003"}, "isotropic_coupling_MHz": {"r²SCAN": 434, "LAK": 425, "HSE06": 414}, "principal_values_MHz": {"r²SCAN": [415, 416, 472], "LAK": [405, 406, 462], "HSE06": [395, 396, 451]}}, {"nucleus": "¹⁷O of atom 86", "neighbours_(and_how_many_O_each_metal_has)": "Ga at 1.86 Å (3 O), Ga at 1.89 Å (4 O), Zn at 2.02 Å (4 O)", "from_the_defect_Å": 3.23, "in_the_perfect_film": "Ga at 1.87 Å (4 O), Ga at 1.88 Å (4 O), Zn at 2.01 Å (4 O)", "moved_from_there_Å": 0.15, "spin_in_s,_p_and_d": {"r²SCAN": "0.005 0.044 0.000", "LAK": "0.005 0.048 0.000", "HSE06": "0.006 0.043 0.000"}, "isotropic_coupling_MHz": {"r²SCAN": -49.3, "LAK": -50.6, "HSE06": -48.8}, "principal_values_MHz": {"r²SCAN": [-40.1, -40.2, -67.7], "LAK": [-41.3, -41.5, -68.9], "HSE06": [-39.6, -39.9, -67.1]}}, {"nucleus": "⁶⁷Zn of atom 71", "neighbours": "O at 1.98, 1.99 and 2.02 Å; H at 1.93 Å; nearest metal Ga at 2.92 Å", "from_the_defect_Å": 1.77, "in_the_perfect_film": "O at 1.94, 1.95, 1.97 and 2.02 Å; nearest metal Zn at 3.07 Å", "moved_from_there_Å": 0.19, "spin_in_s,_p_and_d": {"r²SCAN": "0.014 0.013 0.013", "LAK": "0.012 0.012 0.013", "HSE06": "0.015 0.014 0.012"}, "isotropic_coupling_MHz": {"r²SCAN": 64.7, "LAK": 55.4, "HSE06": 66.7}, "principal_values_MHz": {"r²SCAN": [59.7, 61.1, 73.5], "LAK": [50.3, 51.5, 64.6], "HSE06": [61.6, 62.9, 75.6]}}, {"nucleus": "⁶⁹Ga of atom 11", "neighbours": "O at 1.83, 1.84, 1.85 and 1.87 Å; nearest metal Ga at 3.06 Å", "from_the_defect_Å": 4.98, "in_the_perfect_film": "O at 1.83, 1.84, 1.85 and 1.88 Å; nearest metal Zn at 3.10 Å", "moved_from_there_Å": 0.16, "spin_in_s,_p_and_d": {"r²SCAN": "0.004 0.003 0.001", "LAK": "0.003 0.003 0.001", "HSE06": "0.003 0.003 0.001"}, "isotropic_coupling_MHz": {"r²SCAN": 70.1, "LAK": 61.6, "HSE06": 59.2}, "principal_values_MHz": {"r²SCAN": [67.6, 68.0, 74.8], "LAK": [58.9, 59.3, 66.5], "HSE06": [56.7, 57.1, 63.8]}}], "ESR_pattern's_standard_deviation_mT": {"whole": {"r²SCAN": 105.0, "LAK": 112.0, "HSE06": 107.4}, "without_the_nucleus_that_adds_most": {"r²SCAN": 17.7, "LAK": 17.2, "HSE06": 16.8}}, "run_times": ["r²SCAN single point with spin, and hyperfine couplings, in VASP (162 atoms): 1,184 s on 16 vCPUs (Intel Xeon).", "LAK single point with spin, and hyperfine couplings, in VASP (162 atoms): 1,394 s on 16 vCPUs (AMD EPYC).", "HSE06 single point with spin, and hyperfine couplings, in VASP (162 atoms): 2,447 s on 32 vCPUs (Intel Xeon)."]}